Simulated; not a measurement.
{"material": "amorphous Sc₀.₆Sr₀.₄O₀.₇₉N₀.₃₄ on 4H-SiC", "family": "amorphous insulators on GaN and silicon carbide", "design": {"channel": "4H-SiC", "host": "Sc", "guest": "Sr", "share": 0.4, "nitrogen": 0.3}, "what": "one periodic stack of amorphous Sc₀.₆Sr₀.₄O₀.₇₉N₀.₃₄ and 4H-SiC(0001), with two interfaces", "formula": "Sc30Sr20C120H24N20O47Si120", "method": "Quenched from the melt with the learned potential PET-MAD, and partly relaxed in r²SCAN with the channel's inner planes held. The barriers use this stack's line-up, HSE06 edges for the channel, and dielectric-dependent PBE0 edges for the vibrating glass. The channel is two mirrored halves, whose backs are capped with hydrogen and face each other across a gap.", "check_against_measurements": {"summary": "Barriers for holes were compared with 18 photoemission values from three groups, mostly of simple oxides on GaN. A change of insulator within one group's values was 0.63 eV off, against 1.03 eV for predicting no change, but among the metal oxides alone it was hardly better than predicting no change. Barriers for electrons failed the same check (1.6 eV off, no better than no change), and oxynitrides, the interface's own dipole and the other properties are unchecked.", "properties": {"barrier for holes": {"bar": "missed, with an error in a change of 0.63 eV, where 0.5 was allowed and predicting no change gives 1.03", "least_change_taken_as_resolved": "0.65 eV"}}, "failed": {"barrier for electrons": "an error in a change of 1.63 eV, against a bar of 0.50 and 1.60 for predicting no change"}}, "known_limit": "Against 12 measured cases on GaN and SiC, ten of this method's conduction edges were within about 0.8 eV, as often high as low. MgO's was about 3 eV too low, and that of an oxide of Al and Ti 1.5 eV too high. So a change in the barrier for electrons between insulators was no better than predicting none.", "caveats": ["By our own rule, a cell is partly crystallised if its cations' strongest Bragg peak is over half a perfect crystal's. Glassy ones have 0.15 to 0.4 of it, and some lie between.", "The hybrid's gaps of these glasses can miss those of real films by about 2 eV either way. Silica's is 9.9 eV against a measured 8.9 (Afanas'ev and Stesmans, 2000), and MgO's barriers on GaN are 2.3 eV for holes and 0.1 for electrons, against a measured 1.2 and 2.8 (Supardan and colleagues, 2019)."], "quench_ps": 13.8, "partly_crystallised": false, "strongest_bragg_peak_of_the_cations": 0.201, "barriers_ev": {"electrons": 0.907, "holes": -0.454}, "r2scan_gap_at_one_k_point_ev": 0.414, "largest_force_left_ev_angstrom": 0.09, "structure_from_learned_potential": {"lattice_angstrom": [[9.228, 5.328, 0.0], [-9.228, 5.328, 0.0], [0.0, 0.0, 50.716]], "sites_fractional": [["Si", 0.9944, 0.4978, 0.5424], ["Si", 0.1679, 0.8368, 0.5421], ["Si", 0.999, 0.9946, 0.5403], ["Si", 0.1695, 0.3383, 0.5435], ["Si", 0.3312, 0.6682, 0.5433], ["Si", 0.3322, 0.1684, 0.5333], ["Si", 0.502, 0.5135, 0.5416], ["Si", 0.6678, 0.8384, 0.5301], ["Si", 0.5062, 0.0105, 0.5419], ["Si", 0.6661, 0.3383, 0.5419], ["Si", 0.8381, 0.6734, 0.5402], ["Si", 0.836, 0.162, 0.5418], ["C", 0.1655, 0.668, 0.5298], ["C", 0.3361, 0.0019, 0.5282], ["C", 0.1636, 0.1669, 0.5284], ["C", 0.3336, 0.505, 0.5289], ["C", 0.4984, 0.8376, 0.5292], ["C", 0.4991, 0.3397, 0.5289], ["C", 0.6691, 0.6703, 0.5269], ["C", 0.8384, 0.0009, 0.526], ["C", 0.6704, 0.1723, 0.5288], ["C", 0.8313, 0.5024, 0.5285], ["C", 0.0046, 0.8352, 0.5273], ["C", 0.0009, 0.3341, 0.5292], ["Si", 0.1655, 0.6657, 0.4919], ["Si", 0.3336, 0.9996, 0.4904], ["Si", 0.1655, 0.1669, 0.4904], ["Si", 0.3322, 0.5008, 0.4916], ["Si", 0.4982, 0.8337, 0.4904], ["Si", 0.5002, 0.3349, 0.4905], ["Si", 0.6671, 0.6662, 0.4896], ["Si", 0.8354, 0.0012, 0.4893], ["Si", 0.6681, 0.1686, 0.4914], ["Si", 0.8337, 0.5, 0.4912], ["Si", 0.0011, 0.8332, 0.4906], ["Si", 0.0004, 0.3344, 0.4918], ["C", 0.1667, 0.5, 0.4784], ["C", 0.3333, 0.8333, 0.4784], ["C", 0.1667, 1.0, 0.4784], ["C", 0.3333, 0.3333, 0.4784], ["C", 0.5, 0.6667, 0.4784], ["C", 0.5, 0.1667, 0.4784], ["C", 0.6667, 0.5, 0.4784], ["C", 0.8333, 0.8333, 0.4784], ["C", 0.6667, 1.0, 0.4784], ["C", 0.8333, 0.3333, 0.4784], ["C", 0.0, 0.6667, 0.4784], ["C", 0.0, 0.1667, 0.4784], ["Si", 0.1667, 0.5, 0.4411], ["Si", 0.3333, 0.8333, 0.4411], ["Si", 0.1667, 1.0, 0.4411], ["Si", 0.3333, 0.3333, 0.4411], ["Si", 0.5, 0.6667, 0.4411], ["Si", 0.5, 0.1667, 0.4411], ["Si", 0.6667, 0.5, 0.4411], ["Si", 0.8333, 0.8333, 0.4411], ["Si", 0.6667, 1.0, 0.4411], ["Si", 0.8333, 0.3333, 0.4411], ["Si", 0.0, 0.6667, 0.4411], ["Si", 0.0, 0.1667, 0.4411], ["C", 0.1667, 0.6667, 0.4286], ["C", 0.3333, 0.0, 0.4286], ["C", 0.1667, 0.1667, 0.4286], ["C", 0.3333, 0.5, 0.4286], ["C", 0.5, 0.8333, 0.4286], ["C", 0.5, 0.3333, 0.4286], ["C", 0.6667, 0.6667, 0.4286], ["C", 0.8333, 0.0, 0.4286], ["C", 0.6667, 0.1667, 0.4286], ["C", 0.8333, 0.5, 0.4286], ["C", 0.0, 0.8333, 0.4286], ["C", 0.0, 0.3333, 0.4286], ["Si", 0.1667, 0.6667, 0.3914], ["Si", 0.3333, 0.0, 0.3914], ["Si", 0.1667, 0.1667, 0.3914], ["Si", 0.3333, 0.5, 0.3914], ["Si", 0.5, 0.8333, 0.3914], ["Si", 0.5, 0.3333, 0.3914], ["Si", 0.6667, 0.6667, 0.3914], ["Si", 0.8333, 0.0, 0.3914], ["Si", 0.6667, 0.1667, 0.3914], ["Si", 0.8333, 0.5, 0.3914], ["Si", 0.0, 0.8333, 0.3914], ["Si", 0.0, 0.3333, 0.3914], ["C", 1.0, 0.5, 0.3791], ["C", 0.1667, 0.8333, 0.3791], ["C", 0.0, 0.0, 0.3791], ["C", 0.1667, 0.3333, 0.3791], ["C", 0.3333, 0.6667, 0.3791], ["C", 0.3333, 0.1667, 0.3791], ["C", 0.5, 0.5, 0.3791], ["C", 0.6667, 0.8333, 0.3791], ["C", 0.5, 1.0, 0.3791], ["C", 0.6667, 0.3333, 0.3791], ["C", 0.8333, 0.6667, 0.3791], ["C", 0.8333, 0.1667, 0.3791], ["Si", 1.0, 0.5, 0.3418], ["Si", 0.1667, 0.8333, 0.3418], ["Si", 0.0, 0.0, 0.3418], ["Si", 0.1667, 0.3333, 0.3418], ["Si", 0.3333, 0.6667, 0.3418], ["Si", 0.3333, 0.1667, 0.3418], ["Si", 0.5, 0.5, 0.3418], ["Si", 0.6667, 0.8333, 0.3418], ["Si", 0.5, 1.0, 0.3418], ["Si", 0.6667, 0.3333, 0.3418], ["Si", 0.8333, 0.6667, 0.3418], ["Si", 0.8333, 0.1667, 0.3418], ["C", 0.1667, 0.6667, 0.3293], ["C", 0.3333, 0.0, 0.3293], ["C", 0.1667, 0.1667, 0.3293], ["C", 0.3333, 0.5, 0.3293], ["C", 0.5, 0.8333, 0.3293], ["C", 0.5, 0.3333, 0.3293], ["C", 0.6667, 0.6667, 0.3293], ["C", 0.8333, 0.0, 0.3293], ["C", 0.6667, 0.1667, 0.3293], ["C", 0.8333, 0.5, 0.3293], ["C", 0.0, 0.8333, 0.3293], ["C", 0.0, 0.3333, 0.3293], ["H", 0.1667, 0.6667, 0.3082], ["H", 0.3333, 0.0, 0.3082], ["H", 0.1667, 0.1667, 0.3082], ["H", 0.3333, 0.5, 0.3082], ["H", 0.5, 0.8333, 0.3082], ["H", 0.5, 0.3333, 0.3082], ["H", 0.6667, 0.6667, 0.3082], ["H", 0.8333, 0.0, 0.3082], ["H", 0.6667, 0.1667, 0.3082], ["H", 0.8333, 0.5, 0.3082], ["H", 0.0, 0.8333, 0.3082], ["H", 0.0, 0.3333, 0.3082], ["Si", 0.0055, 0.5048, 0.9982], ["Si", 0.1615, 0.828, 0.9958], ["Si", 0.0012, 0.0088, 0.9966], ["Si", 0.1694, 0.3346, 0.0067], ["Si", 0.3279, 0.6659, 0.9971], ["Si", 0.3375, 0.1658, 0.9982], ["Si", 0.5056, 0.5027, 0.9985], ["Si", 0.6725, 0.8417, 0.0015], ["Si", 0.4985, 0.9944, 0.9984], ["Si", 0.6604, 0.327, 0.9994], ["Si", 0.8341, 0.6648, 0.0095], ["Si", 0.8345, 0.1697, 0.9993], ["C", 0.1657, 0.6682, 0.0115], ["C", 0.3305, 0.9958, 0.0107], ["C", 0.1702, 0.167, 0.0116], ["C", 0.3368, 0.5028, 0.0115], ["C", 0.4986, 0.83, 0.0119], ["C", 0.4989, 0.3339, 0.0121], ["C", 0.6679, 0.6694, 0.0133], ["C", 0.8382, 0.0068, 0.0126], ["C", 0.6652, 0.1635, 0.0121], ["C", 0.8334, 0.4954, 0.012], ["C", 0.0003, 0.8366, 0.0112], ["C", 0.0021, 0.3368, 0.012], ["Si", 0.1671, 0.668, 0.0488], ["Si", 0.3331, 0.9987, 0.0485], ["Si", 0.1673, 0.1659, 0.0498], ["Si", 0.3345, 0.5012, 0.0498], ["Si", 0.4991, 0.8333, 0.0492], ["Si", 0.4993, 0.3327, 0.0492], ["Si", 0.666, 0.6671, 0.0507], ["Si", 0.8342, 0.0016, 0.0495], ["Si", 0.6653, 0.1649, 0.0492], ["Si", 0.8336, 0.4984, 0.0502], ["Si", 0.0013, 0.8352, 0.0496], ["Si", 0.0, 0.3342, 0.05], ["C", 0.1667, 0.5, 0.062], ["C", 0.3333, 0.8333, 0.062], ["C", 0.1667, 1.0, 0.062], ["C", 0.3333, 0.3333, 0.062], ["C", 0.5, 0.6667, 0.062], ["C", 0.5, 0.1667, 0.062], ["C", 0.6667, 0.5, 0.062], ["C", 0.8333, 0.8333, 0.062], ["C", 0.6667, 1.0, 0.062], ["C", 0.8333, 0.3333, 0.062], ["C", 0.0, 0.6667, 0.062], ["C", 0.0, 0.1667, 0.062], ["Si", 0.1667, 0.5, 0.0993], ["Si", 0.3333, 0.8333, 0.0993], ["Si", 0.1667, 1.0, 0.0993], ["Si", 0.3333, 0.3333, 0.0993], ["Si", 0.5, 0.6667, 0.0993], ["Si", 0.5, 0.1667, 0.0993], ["Si", 0.6667, 0.5, 0.0993], ["Si", 0.8333, 0.8333, 0.0993], ["Si", 0.6667, 1.0, 0.0993], ["Si", 0.8333, 0.3333, 0.0993], ["Si", 0.0, 0.6667, 0.0993], ["Si", 0.0, 0.1667, 0.0993], ["C", 0.1667, 0.6667, 0.1117], ["C", 0.3333, 0.0, 0.1117], ["C", 0.1667, 0.1667, 0.1117], ["C", 0.3333, 0.5, 0.1117], ["C", 0.5, 0.8333, 0.1117], ["C", 0.5, 0.3333, 0.1117], ["C", 0.6667, 0.6667, 0.1117], ["C", 0.8333, 0.0, 0.1117], ["C", 0.6667, 0.1667, 0.1117], ["C", 0.8333, 0.5, 0.1117], ["C", 0.0, 0.8333, 0.1117], ["C", 0.0, 0.3333, 0.1117], ["Si", 0.1667, 0.6667, 0.1489], ["Si", 0.3333, 0.0, 0.1489], ["Si", 0.1667, 0.1667, 0.1489], ["Si", 0.3333, 0.5, 0.1489], ["Si", 0.5, 0.8333, 0.1489], ["Si", 0.5, 0.3333, 0.1489], ["Si", 0.6667, 0.6667, 0.1489], ["Si", 0.8333, 0.0, 0.1489], ["Si", 0.6667, 0.1667, 0.1489], ["Si", 0.8333, 0.5, 0.1489], ["Si", 0.0, 0.8333, 0.1489], ["Si", 0.0, 0.3333, 0.1489], ["C", 1.0, 0.5, 0.1612], ["C", 0.1667, 0.8333, 0.1612], ["C", 0.0, 0.0, 0.1612], ["C", 0.1667, 0.3333, 0.1612], ["C", 0.3333, 0.6667, 0.1612], ["C", 0.3333, 0.1667, 0.1612], ["C", 0.5, 0.5, 0.1612], ["C", 0.6667, 0.8333, 0.1612], ["C", 0.5, 1.0, 0.1612], ["C", 0.6667, 0.3333, 0.1612], ["C", 0.8333, 0.6667, 0.1612], ["C", 0.8333, 0.1667, 0.1612], ["Si", 1.0, 0.5, 0.1986], ["Si", 0.1667, 0.8333, 0.1986], ["Si", 0.0, 0.0, 0.1986], ["Si", 0.1667, 0.3333, 0.1986], ["Si", 0.3333, 0.6667, 0.1986], ["Si", 0.3333, 0.1667, 0.1986], ["Si", 0.5, 0.5, 0.1986], ["Si", 0.6667, 0.8333, 0.1986], ["Si", 0.5, 1.0, 0.1986], ["Si", 0.6667, 0.3333, 0.1986], ["Si", 0.8333, 0.6667, 0.1986], ["Si", 0.8333, 0.1667, 0.1986], ["C", 0.1667, 0.6667, 0.211], ["C", 0.3333, 0.0, 0.211], ["C", 0.1667, 0.1667, 0.211], ["C", 0.3333, 0.5, 0.211], ["C", 0.5, 0.8333, 0.211], ["C", 0.5, 0.3333, 0.211], ["C", 0.6667, 0.6667, 0.211], ["C", 0.8333, 0.0, 0.211], ["C", 0.6667, 0.1667, 0.211], ["C", 0.8333, 0.5, 0.211], ["C", 0.0, 0.8333, 0.211], ["C", 0.0, 0.3333, 0.211], ["H", 0.1667, 0.6667, 0.2321], ["H", 0.3333, 0.0, 0.2321], ["H", 0.1667, 0.1667, 0.2321], ["H", 0.3333, 0.5, 0.2321], ["H", 0.5, 0.8333, 0.2321], ["H", 0.5, 0.3333, 0.2321], ["H", 0.6667, 0.6667, 0.2321], ["H", 0.8333, 0.0, 0.2321], ["H", 0.6667, 0.1667, 0.2321], ["H", 0.8333, 0.5, 0.2321], ["H", 0.0, 0.8333, 0.2321], ["H", 0.0, 0.3333, 0.2321], ["Sr", 0.7116, 0.2717, 0.8294], ["N", 0.1807, 0.3325, 0.5766], ["N", 0.5011, 0.3262, 0.9089], ["Sc", 0.0113, 0.08, 0.7585], ["N", 0.1448, 0.3025, 0.7681], ["Sc", 0.2517, 0.3249, 0.8485], ["Sr", 0.111, 0.5574, 0.8561], ["N", 0.8133, 0.5164, 0.924], ["Sc", 0.6059, 0.438, 0.9406], ["O", 0.2702, 0.4533, 0.8774], ["Sr", 0.6544, 0.0101, 0.7693], ["O", 0.6972, 0.4886, 0.8608], ["Sc", 0.3351, 0.8012, 0.9318], ["O", 0.9783, 0.1446, 0.8989], ["Sc", 0.0168, 0.1569, 0.5943], ["O", 0.0015, 0.5006, 0.9662], ["Sc", 0.0347, 0.0033, 0.8849], ["O", 0.008, 0.8587, 0.9148], ["Sc", 0.9073, 0.1739, 0.8615], ["Sr", 0.6876, 0.7347, 0.6575], ["Sc", 0.9717, 0.4595, 0.6829], ["N", 0.846, 0.0229, 0.6774], ["O", 0.0623, 0.2969, 0.8343], ["O", 0.6493, 0.3422, 0.5738], ["O", 0.2232, 0.1418, 0.8678], ["N", 0.1337, 0.8125, 0.9622], ["O", 0.7332, 0.0546, 0.8385], ["Sc", 0.92, 0.9239, 0.7055], ["O", 0.644, 0.1796, 0.6536], ["O", 0.552, 0.1662, 0.8667], ["N", 0.4177, 0.4587, 0.8238], ["Sr", 0.3757, 0.8629, 0.6072], ["O", 0.335, 0.6793, 0.5753], ["Sc", 0.6079, 0.1855, 0.701], ["Sc", 0.0162, 0.3256, 0.7957], ["Sc", 0.1721, 0.9987, 0.9436], ["O", 0.9434, 0.2199, 0.6264], ["O", 0.8408, 0.6969, 0.5714], ["O", 0.6873, 0.8501, 0.9694], ["Sc", 0.5086, 0.6948, 0.9513], ["O", 0.163, 0.1028, 0.6155], ["Sr", 0.1419, 0.499, 0.6038], ["O", 0.0902, 0.3681, 0.6846], ["O", 0.039, 0.8969, 0.7397], ["O", 0.1453, 0.7879, 0.6288], ["Sc", 0.7628, 0.0781, 0.6479], ["Sc", 0.6524, 0.3769, 0.6573], ["N", 0.8292, 0.0067, 0.7349], ["Sc", 0.7887, 0.9028, 0.8232], ["Sr", 0.2509, 0.424, 0.7255], ["Sc", 0.5049, 0.1329, 0.941], ["Sr", 0.4187, 0.3576, 0.7803], ["N", 0.8016, 0.694, 0.7007], ["Sc", 0.3889, 0.1462, 0.8872], ["Sc", 0.9159, 0.1775, 0.7084], ["N", 0.009, 0.0154, 0.9639], ["N", 0.8236, 0.3168, 0.71], ["Sc", 0.7543, 0.3246, 0.75], ["Sr", 0.7775, 0.0261, 0.932], ["O", 0.586, 0.4582, 0.6301], ["Sc", 0.4458, 0.6717, 0.8212], ["Sr", 0.1712, 0.4132, 0.9194], ["O", 0.3425, 0.1586, 0.966], ["Sr", 0.8191, 0.5471, 0.6051], ["Sr", 0.5204, 0.9189, 0.8697], ["Sc", 0.8675, 0.5696, 0.7914], ["N", 0.8169, 0.5455, 0.7501], ["O", 0.976, 0.4911, 0.5745], ["Sr", 0.707, 0.809, 0.5901], ["O", 0.6275, 0.8958, 0.6276], ["O", 0.0921, 0.9412, 0.68], ["O", 0.9214, 0.9763, 0.8543], ["N", 0.8321, 0.1157, 0.5732], ["Sr", 0.7252, 0.7471, 0.7622], ["O", 0.5047, 0.0193, 0.5736], ["Sc", 0.7095, 0.3589, 0.8895], ["O", 0.1619, 0.6356, 0.91], ["O", 0.8862, 0.7892, 0.6276], ["Sr", 0.7101, 0.1949, 0.5992], ["O", 0.0751, 0.6651, 0.6944], ["O", 0.4974, 0.9822, 0.966], ["O", 0.8468, 0.1907, 0.9676], ["O", 0.5241, 0.543, 0.5727], ["O", 0.5781, 0.7899, 0.7923], ["O", 0.5015, 0.5173, 0.7404], ["O", 0.9932, 0.9808, 0.5724], ["O", 0.3423, 0.7447, 0.8412], ["Sr", 0.2722, 0.0708, 0.716], ["Sr", 0.1123, 0.1678, 0.6605], ["Sc", 0.9641, 0.6949, 0.7246], ["Sc", 0.0244, 0.6731, 0.9281], ["N", 0.6508, 0.3168, 0.9664], ["O", 0.8787, 0.5122, 0.6524], ["O", 0.8733, 0.3396, 0.8702], ["O", 0.621, 0.7316, 0.8449], ["N", 0.3373, 0.9907, 0.9169], ["Sc", 0.071, 0.8971, 0.6039], ["Sc", 0.0206, 0.7543, 0.6606], ["Sc", 0.6466, 0.5559, 0.8293], ["O", 0.6628, 0.4239, 0.801], ["O", 0.1102, 0.1635, 0.7142], ["O", 0.8128, 0.2559, 0.7815], ["O", 0.1791, 0.8586, 0.5739], ["N", 0.5334, 0.5321, 0.9658], ["N", 0.548, 0.1662, 0.7391], ["Sc", 0.8254, 0.3488, 0.9466], ["O", 0.999, 0.5079, 0.8076], ["N", 0.514, 0.7768, 0.9151], ["Sr", 0.5327, 0.5816, 0.8848], ["O", 0.8183, 0.7158, 0.8065], ["Sc", 0.6393, 0.4937, 0.7184], ["Sr", 0.8441, 0.7673, 0.9528], ["Sr", 0.4062, 0.3205, 0.5965], ["N", 0.5344, 0.3273, 0.6909], ["N", 0.3191, 0.6589, 0.964], ["O", 0.8886, 0.0172, 0.7902], ["O", 0.6961, 0.1947, 0.9199]]}, "structure_after_r2scan": {"lattice_angstrom": [[9.228, 5.328, 0.0], [-9.228, 5.328, 0.0], [0.0, 0.0, 50.716]], "sites_fractional": [["Si", 0.9928, 0.4957, 0.5423], ["Si", 0.1667, 0.8347, 0.5419], ["Si", 0.9969, 0.9921, 0.5402], ["Si", 0.1679, 0.3365, 0.544], ["Si", 0.3302, 0.6663, 0.5433], ["Si", 0.331, 0.1661, 0.5328], ["Si", 0.5004, 0.5097, 0.5417], ["Si", 0.6674, 0.8379, 0.531], ["Si", 0.5048, 0.0084, 0.542], ["Si", 0.664, 0.3347, 0.5418], ["Si", 0.8385, 0.6719, 0.5404], ["Si", 0.8351, 0.1612, 0.5417], ["C", 0.1645, 0.6661, 0.5298], ["C", 0.3351, 0.0002, 0.5281], ["C", 0.1629, 0.1657, 0.5287], ["C", 0.3327, 0.5029, 0.5291], ["C", 0.4974, 0.8359, 0.5291], ["C", 0.498, 0.3374, 0.5287], ["C", 0.6684, 0.6696, 0.5274], ["C", 0.8369, 0.9998, 0.526], ["C", 0.6691, 0.1702, 0.5287], ["C", 0.8297, 0.5005, 0.5285], ["C", 0.0036, 0.8336, 0.5271], ["C", 0.0005, 0.3332, 0.5291], ["Si", 0.1652, 0.6652, 0.492], ["Si", 0.3336, 0.9994, 0.4903], ["Si", 0.1653, 0.1666, 0.4905], ["Si", 0.3318, 0.5003, 0.4918], ["Si", 0.4984, 0.8335, 0.4905], ["Si", 0.4998, 0.3344, 0.4904], ["Si", 0.667, 0.6665, 0.4899], ["Si", 0.8349, 0.0005, 0.4894], ["Si", 0.668, 0.1682, 0.4915], ["Si", 0.8336, 0.4997, 0.4914], ["Si", 0.0009, 0.8327, 0.4907], ["Si", 0.0003, 0.3342, 0.492], ["C", 0.1667, 0.5, 0.4784], ["C", 0.3333, 0.8333, 0.4784], ["C", 0.1667, 1.0, 0.4784], ["C", 0.3333, 0.3333, 0.4784], ["C", 0.5, 0.6667, 0.4784], ["C", 0.5, 0.1667, 0.4784], ["C", 0.6667, 0.5, 0.4784], ["C", 0.8333, 0.8333, 0.4784], ["C", 0.6667, 1.0, 0.4784], ["C", 0.8333, 0.3333, 0.4784], ["C", 0.0, 0.6667, 0.4784], ["C", 0.0, 0.1667, 0.4784], ["Si", 0.1667, 0.5, 0.4411], ["Si", 0.3333, 0.8333, 0.4411], ["Si", 0.1667, 1.0, 0.4411], ["Si", 0.3333, 0.3333, 0.4411], ["Si", 0.5, 0.6667, 0.4411], ["Si", 0.5, 0.1667, 0.4411], ["Si", 0.6667, 0.5, 0.4411], ["Si", 0.8333, 0.8333, 0.4411], ["Si", 0.6667, 1.0, 0.4411], ["Si", 0.8333, 0.3333, 0.4411], ["Si", 0.0, 0.6667, 0.4411], ["Si", 0.0, 0.1667, 0.4411], ["C", 0.1667, 0.6667, 0.4286], ["C", 0.3333, 0.0, 0.4286], ["C", 0.1667, 0.1667, 0.4286], ["C", 0.3333, 0.5, 0.4286], ["C", 0.5, 0.8333, 0.4286], ["C", 0.5, 0.3333, 0.4286], ["C", 0.6667, 0.6667, 0.4286], ["C", 0.8333, 0.0, 0.4286], ["C", 0.6667, 0.1667, 0.4286], ["C", 0.8333, 0.5, 0.4286], ["C", 0.0, 0.8333, 0.4286], ["C", 0.0, 0.3333, 0.4286], ["Si", 0.1667, 0.6667, 0.3914], ["Si", 0.3333, 0.0, 0.3914], ["Si", 0.1667, 0.1667, 0.3914], ["Si", 0.3333, 0.5, 0.3914], ["Si", 0.5, 0.8333, 0.3914], ["Si", 0.5, 0.3333, 0.3914], ["Si", 0.6667, 0.6667, 0.3914], ["Si", 0.8333, 0.0, 0.3914], ["Si", 0.6667, 0.1667, 0.3914], ["Si", 0.8333, 0.5, 0.3914], ["Si", 0.0, 0.8333, 0.3914], ["Si", 0.0, 0.3333, 0.3914], ["C", 1.0, 0.5, 0.3791], ["C", 0.1667, 0.8333, 0.3791], ["C", 0.0, 0.0, 0.3791], ["C", 0.1667, 0.3333, 0.3791], ["C", 0.3333, 0.6667, 0.3791], ["C", 0.3333, 0.1667, 0.3791], ["C", 0.5, 0.5, 0.3791], ["C", 0.6667, 0.8333, 0.3791], ["C", 0.5, 1.0, 0.3791], ["C", 0.6667, 0.3333, 0.3791], ["C", 0.8333, 0.6667, 0.3791], ["C", 0.8333, 0.1667, 0.3791], ["Si", 1.0, 0.5, 0.3418], ["Si", 0.1667, 0.8333, 0.3418], ["Si", 0.0, 0.0, 0.3418], ["Si", 0.1667, 0.3333, 0.3418], ["Si", 0.3333, 0.6667, 0.3418], ["Si", 0.3333, 0.1667, 0.3418], ["Si", 0.5, 0.5, 0.3418], ["Si", 0.6667, 0.8333, 0.3418], ["Si", 0.5, 1.0, 0.3418], ["Si", 0.6667, 0.3333, 0.3418], ["Si", 0.8333, 0.6667, 0.3418], ["Si", 0.8333, 0.1667, 0.3418], ["C", 0.1667, 0.6667, 0.3293], ["C", 0.3333, 0.0, 0.3293], ["C", 0.1667, 0.1667, 0.3293], ["C", 0.3333, 0.5, 0.3293], ["C", 0.5, 0.8333, 0.3293], ["C", 0.5, 0.3333, 0.3293], ["C", 0.6667, 0.6667, 0.3293], ["C", 0.8333, 0.0, 0.3293], ["C", 0.6667, 0.1667, 0.3293], ["C", 0.8333, 0.5, 0.3293], ["C", 0.0, 0.8333, 0.3293], ["C", 0.0, 0.3333, 0.3293], ["H", 0.1667, 0.6667, 0.3082], ["H", 0.3333, 0.0, 0.3082], ["H", 0.1667, 0.1667, 0.3082], ["H", 0.3333, 0.5, 0.3082], ["H", 0.5, 0.8333, 0.3082], ["H", 0.5, 0.3333, 0.3082], ["H", 0.6667, 0.6667, 0.3082], ["H", 0.8333, 0.0, 0.3082], ["H", 0.6667, 0.1667, 0.3082], ["H", 0.8333, 0.5, 0.3082], ["H", 0.0, 0.8333, 0.3082], ["H", 0.0, 0.3333, 0.3082], ["Si", 0.0046, 0.503, 0.9983], ["Si", 0.1605, 0.8252, 0.9962], ["Si", 0.9997, 0.0062, 0.9969], ["Si", 0.1686, 0.3332, 0.0062], ["Si", 0.3282, 0.6642, 0.9976], ["Si", 0.3358, 0.1629, 0.9982], ["Si", 0.5052, 0.4993, 0.9987], ["Si", 0.6698, 0.8389, 0.0013], ["Si", 0.4978, 0.9932, 0.9984], ["Si", 0.659, 0.3249, 0.9993], ["Si", 0.8332, 0.6636, 0.0092], ["Si", 0.8333, 0.1671, 0.9994], ["C", 0.1652, 0.6659, 0.0118], ["C", 0.3299, 0.9942, 0.0109], ["C", 0.1689, 0.1655, 0.0116], ["C", 0.3362, 0.5005, 0.0117], ["C", 0.4981, 0.8293, 0.0122], ["C", 0.4976, 0.3308, 0.0122], ["C", 0.6671, 0.6678, 0.0135], ["C", 0.8361, 0.0039, 0.0125], ["C", 0.6647, 0.1624, 0.0121], ["C", 0.8323, 0.4945, 0.012], ["C", 0.9996, 0.8348, 0.0115], ["C", 0.0011, 0.3349, 0.0121], ["Si", 0.1671, 0.6674, 0.0488], ["Si", 0.3331, 0.9983, 0.0483], ["Si", 0.1671, 0.166, 0.0496], ["Si", 0.3341, 0.5003, 0.0496], ["Si", 0.4991, 0.8333, 0.0491], ["Si", 0.4988, 0.3319, 0.0491], ["Si", 0.6659, 0.6669, 0.0506], ["Si", 0.8337, 0.0011, 0.0493], ["Si", 0.6651, 0.1645, 0.049], ["Si", 0.8333, 0.4982, 0.0501], ["Si", 0.0008, 0.8348, 0.0496], ["Si", 0.0001, 0.334, 0.0498], ["C", 0.1667, 0.5, 0.062], ["C", 0.3333, 0.8333, 0.062], ["C", 0.1667, 1.0, 0.062], ["C", 0.3333, 0.3333, 0.062], ["C", 0.5, 0.6667, 0.062], ["C", 0.5, 0.1667, 0.062], ["C", 0.6667, 0.5, 0.062], ["C", 0.8333, 0.8333, 0.062], ["C", 0.6667, 1.0, 0.062], ["C", 0.8333, 0.3333, 0.062], ["C", 0.0, 0.6667, 0.062], ["C", 0.0, 0.1667, 0.062], ["Si", 0.1667, 0.5, 0.0993], ["Si", 0.3333, 0.8333, 0.0993], ["Si", 0.1667, 1.0, 0.0993], ["Si", 0.3333, 0.3333, 0.0993], ["Si", 0.5, 0.6667, 0.0993], ["Si", 0.5, 0.1667, 0.0993], ["Si", 0.6667, 0.5, 0.0993], ["Si", 0.8333, 0.8333, 0.0993], ["Si", 0.6667, 1.0, 0.0993], ["Si", 0.8333, 0.3333, 0.0993], ["Si", 0.0, 0.6667, 0.0993], ["Si", 0.0, 0.1667, 0.0993], ["C", 0.1667, 0.6667, 0.1117], ["C", 0.3333, 0.0, 0.1117], ["C", 0.1667, 0.1667, 0.1117], ["C", 0.3333, 0.5, 0.1117], ["C", 0.5, 0.8333, 0.1117], ["C", 0.5, 0.3333, 0.1117], ["C", 0.6667, 0.6667, 0.1117], ["C", 0.8333, 0.0, 0.1117], ["C", 0.6667, 0.1667, 0.1117], ["C", 0.8333, 0.5, 0.1117], ["C", 0.0, 0.8333, 0.1117], ["C", 0.0, 0.3333, 0.1117], ["Si", 0.1667, 0.6667, 0.1489], ["Si", 0.3333, 0.0, 0.1489], ["Si", 0.1667, 0.1667, 0.1489], ["Si", 0.3333, 0.5, 0.1489], ["Si", 0.5, 0.8333, 0.1489], ["Si", 0.5, 0.3333, 0.1489], ["Si", 0.6667, 0.6667, 0.1489], ["Si", 0.8333, 0.0, 0.1489], ["Si", 0.6667, 0.1667, 0.1489], ["Si", 0.8333, 0.5, 0.1489], ["Si", 0.0, 0.8333, 0.1489], ["Si", 0.0, 0.3333, 0.1489], ["C", 1.0, 0.5, 0.1612], ["C", 0.1667, 0.8333, 0.1612], ["C", 0.0, 0.0, 0.1612], ["C", 0.1667, 0.3333, 0.1612], ["C", 0.3333, 0.6667, 0.1612], ["C", 0.3333, 0.1667, 0.1612], ["C", 0.5, 0.5, 0.1612], ["C", 0.6667, 0.8333, 0.1612], ["C", 0.5, 1.0, 0.1612], ["C", 0.6667, 0.3333, 0.1612], ["C", 0.8333, 0.6667, 0.1612], ["C", 0.8333, 0.1667, 0.1612], ["Si", 1.0, 0.5, 0.1986], ["Si", 0.1667, 0.8333, 0.1986], ["Si", 0.0, 0.0, 0.1986], ["Si", 0.1667, 0.3333, 0.1986], ["Si", 0.3333, 0.6667, 0.1986], ["Si", 0.3333, 0.1667, 0.1986], ["Si", 0.5, 0.5, 0.1986], ["Si", 0.6667, 0.8333, 0.1986], ["Si", 0.5, 1.0, 0.1986], ["Si", 0.6667, 0.3333, 0.1986], ["Si", 0.8333, 0.6667, 0.1986], ["Si", 0.8333, 0.1667, 0.1986], ["C", 0.1667, 0.6667, 0.211], ["C", 0.3333, 0.0, 0.211], ["C", 0.1667, 0.1667, 0.211], ["C", 0.3333, 0.5, 0.211], ["C", 0.5, 0.8333, 0.211], ["C", 0.5, 0.3333, 0.211], ["C", 0.6667, 0.6667, 0.211], ["C", 0.8333, 0.0, 0.211], ["C", 0.6667, 0.1667, 0.211], ["C", 0.8333, 0.5, 0.211], ["C", 0.0, 0.8333, 0.211], ["C", 0.0, 0.3333, 0.211], ["H", 0.1667, 0.6667, 0.2321], ["H", 0.3333, 0.0, 0.2321], ["H", 0.1667, 0.1667, 0.2321], ["H", 0.3333, 0.5, 0.2321], ["H", 0.5, 0.8333, 0.2321], ["H", 0.5, 0.3333, 0.2321], ["H", 0.6667, 0.6667, 0.2321], ["H", 0.8333, 0.0, 0.2321], ["H", 0.6667, 0.1667, 0.2321], ["H", 0.8333, 0.5, 0.2321], ["H", 0.0, 0.8333, 0.2321], ["H", 0.0, 0.3333, 0.2321], ["Sr", 0.6962, 0.2455, 0.8291], ["N", 0.1757, 0.328, 0.5772], ["N", 0.4963, 0.299, 0.9106], ["Sc", 0.99, 0.0359, 0.7575], ["N", 0.1206, 0.2549, 0.7667], ["Sc", 0.2399, 0.3018, 0.8474], ["Sr", 0.0868, 0.5249, 0.8509], ["N", 0.8095, 0.5065, 0.9235], ["Sc", 0.6045, 0.4316, 0.9402], ["O", 0.2658, 0.4347, 0.8758], ["Sr", 0.6303, 0.975, 0.7672], ["O", 0.6746, 0.4559, 0.86], ["Sc", 0.3318, 0.7922, 0.9318], ["O", 0.9707, 0.1253, 0.8976], ["Sc", 0.0113, 0.1476, 0.5945], ["O", 0.9966, 0.4974, 0.9664], ["Sc", 0.024, 0.9818, 0.884], ["O", 0.0038, 0.8487, 0.9153], ["Sc", 0.8916, 0.1451, 0.8606], ["Sr", 0.6636, 0.6992, 0.6566], ["Sc", 0.9503, 0.4157, 0.6804], ["N", 0.818, 0.9814, 0.6771], ["O", 0.0476, 0.2663, 0.8337], ["O", 0.643, 0.3333, 0.5736], ["O", 0.2137, 0.12, 0.867], ["N", 0.1306, 0.8067, 0.9628], ["O", 0.7173, 0.0274, 0.8374], ["Sc", 0.8958, 0.8825, 0.7046], ["O", 0.6178, 0.1464, 0.6509], ["O", 0.5444, 0.1403, 0.8677], ["N", 0.4007, 0.4329, 0.8216], ["Sr", 0.3709, 0.8617, 0.6079], ["O", 0.335, 0.6771, 0.5754], ["Sc", 0.582, 0.1471, 0.6978], ["Sc", 0.9793, 0.2534, 0.7944], ["Sc", 0.1684, 0.9902, 0.9437], ["O", 0.9227, 0.1835, 0.6274], ["O", 0.8443, 0.6946, 0.5717], ["O", 0.6799, 0.8412, 0.9692], ["Sc", 0.504, 0.6823, 0.9506], ["O", 0.1532, 0.0826, 0.6151], ["Sr", 0.1393, 0.5031, 0.6039], ["O", 0.0723, 0.3294, 0.6839], ["O", 0.0108, 0.8498, 0.7384], ["O", 0.124, 0.7526, 0.6266], ["Sc", 0.7398, 0.0436, 0.6477], ["Sc", 0.633, 0.3484, 0.656], ["N", 0.8049, 0.9623, 0.7346], ["Sc", 0.7697, 0.8755, 0.8222], ["Sr", 0.2254, 0.3775, 0.7248], ["Sc", 0.5002, 0.1283, 0.9403], ["Sr", 0.3943, 0.3182, 0.7799], ["N", 0.7782, 0.6531, 0.6981], ["Sc", 0.3802, 0.1257, 0.8868], ["Sc", 0.8895, 0.1335, 0.708], ["N", 0.0066, 0.0091, 0.9641], ["N", 0.7981, 0.2721, 0.7066], ["Sc", 0.7297, 0.2837, 0.7465], ["Sr", 0.7706, 0.0166, 0.9318], ["O", 0.5729, 0.4457, 0.6302], ["Sc", 0.4326, 0.6448, 0.8201], ["Sr", 0.15, 0.3921, 0.9155], ["O", 0.3375, 0.153, 0.9661], ["Sr", 0.8054, 0.5323, 0.6044], ["Sr", 0.5026, 0.889, 0.8682], ["Sc", 0.8397, 0.5247, 0.7895], ["N", 0.7863, 0.5021, 0.7473], ["O", 0.9716, 0.4854, 0.5742], ["Sr", 0.6927, 0.789, 0.5905], ["O", 0.6033, 0.8639, 0.6273], ["O", 0.0704, 0.901, 0.679], ["O", 0.9029, 0.9459, 0.8539], ["N", 0.8333, 0.1176, 0.5731], ["Sr", 0.6957, 0.7009, 0.761], ["O", 0.5023, 0.0155, 0.5737], ["Sc", 0.7016, 0.3349, 0.8894], ["O", 0.1583, 0.6243, 0.9112], ["O", 0.8706, 0.7673, 0.627], ["Sr", 0.7081, 0.189, 0.5997], ["O", 0.0498, 0.6222, 0.6921], ["O", 0.4958, 0.981, 0.9663], ["O", 0.8458, 0.1857, 0.9677], ["O", 0.5224, 0.5336, 0.573], ["O", 0.5738, 0.7679, 0.7926], ["O", 0.4762, 0.4794, 0.7396], ["O", 0.9866, 0.9747, 0.5721], ["O", 0.3238, 0.7163, 0.8388], ["Sr", 0.2453, 0.0232, 0.7159], ["Sr", 0.0887, 0.1287, 0.6604], ["Sc", 0.9375, 0.6501, 0.7223], ["Sc", 0.0207, 0.6633, 0.9283], ["N", 0.649, 0.3128, 0.9663], ["O", 0.8591, 0.4739, 0.6497], ["O", 0.8634, 0.3147, 0.8698], ["O", 0.6049, 0.7032, 0.8442], ["N", 0.3313, 0.9777, 0.9172], ["Sc", 0.0546, 0.8756, 0.603], ["Sc", 0.9989, 0.7169, 0.6594], ["Sc", 0.6288, 0.5258, 0.8279], ["O", 0.6366, 0.3874, 0.8], ["O", 0.0819, 0.1159, 0.7135], ["O", 0.7883, 0.2211, 0.778], ["O", 0.1777, 0.8546, 0.5736], ["N", 0.5363, 0.5263, 0.9662], ["N", 0.5221, 0.1197, 0.7357], ["Sc", 0.823, 0.3419, 0.9468], ["O", 0.9557, 0.4568, 0.8085], ["N", 0.5111, 0.7675, 0.9146], ["Sr", 0.5259, 0.5607, 0.8845], ["O", 0.7995, 0.6807, 0.8043], ["Sc", 0.6128, 0.4575, 0.7168], ["Sr", 0.8408, 0.761, 0.9528], ["Sr", 0.3972, 0.3095, 0.5968], ["N", 0.5148, 0.2946, 0.6889], ["N", 0.3213, 0.6561, 0.9647], ["O", 0.8818, 0.0152, 0.7912], ["O", 0.6964, 0.187, 0.9205]]}, "definitions": "The barrier for holes is the channel's valence edge less the insulator's, and that for electrons is the insulator's conduction edge less the channel's. By our own rule, the glass's valence edge passes over one filled level for every 20 anions, which in oxides usually puts it 0.2 to 0.7 eV under the highest, and with nitrogen can put it further. Its conduction edge passes over up to as many empty levels that are spread over fewer than ten atoms.", "run_times": ["r²SCAN and HSE06 on the channel's crystal (8 atoms): 8 s on 16 vCPUs (Intel Xeon).", "melt, quench and vibrations of the glass with PET-MAD, 6 runs (107 atoms): 1,844 to 2,069 s each on 4 vCPUs (AMD EPYC).", "r²SCAN relaxation of the glass in the DFT code, 6 runs (107 atoms): 149 to 769 s each on 16 vCPUs (AMD EPYC, Intel Xeon).", "levels of the glass in the DFT code, once with HSE06 and twice with dielectric-dependent PBE0, 6 runs (107 atoms): 296 to 974 s each on 16 vCPUs (AMD EPYC, Intel Xeon).", "melt and quench of the insulator on the channel with PET-MAD, 10 runs (285 atoms): 711 to 4,258 s each on 16 vCPUs (AMD EPYC, Intel Xeon).", "r²SCAN relaxation of the stack in the DFT code, 10 runs (381 atoms): 263 to 419 s each on 16 vCPUs (AMD EPYC)."]}